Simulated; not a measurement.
{"formula": "Sc3PdZn3Ge2", "space_group": "P-62m", "property": "optical response and colour of a metal", "method": {"name": "r²SCAN", "program": "dft", "known_error": "In our tests on 21 metals, its reflectance near 633 nm missed the measured one by 4 percentage points in the median, but by 19 to 28 in copper, TiN and AuAl₂, and in an earlier test by 38 in VN."}, "notes": ["The spectrum is that of independent particles, without local fields or spin–orbit coupling. The free electrons' damping isn't calculated, but taken as 0.1 eV. The transitions between bands are smeared by 0.1 eV, and their lifetimes, which would smooth peaks and dips, are left out.", "A reflectance is a flat surface's at normal incidence, and the colour is that of its mirror reflection in daylight. They and ε are means over polarisations. The film is free-standing and has that mean ε, and the sunlight is AM1.5G. The sphere is far smaller than the wavelength, and a value for a range is a mean over photon energy. The dip is the lowest clear local minimum from 390 to 750 nm, and its place is only rough.", "The lowest plasmon is taken as the first energy at which ε₁ rises through zero with an ε₂ under 2, or under 5 if that zero is sharp. The strongest peak of energy loss can lie far higher. Over 8 eV ε₁ often grazes zero, so the plasmon can be many eV wide, and another zero could have counted. Its energy hasn't been tested against measurement."], "values": {"unscreened_plasma_energy_of_free_electrons_eV": 2.93, "least_unscreened_plasma_energy_over_polarisations_eV": 2.54, "polarisation_of_plasmon_and_onset": "along c", "lowest_plasmon_eV": 14.8, "interband_onset_eV": null, "reflectance_percent": {"450 nm": 50, "550 nm": 47, "633 nm": 49, "650 nm": 50}, "permittivity_at_633_nm": {"ε1": 6.1, "ε2": 19}, "dip_in_reflectance": {"wavelength_nm": 520, "reflectance_percent": 45}, "interband_ε2": {"0.5 eV": 22, "0.75 eV": 42, "1 eV": 27, "1.25 eV": 23, "1.5 eV": 17, "2 eV": 19, "3 eV": 18, "5 eV": 9.2}, "colour_CIELAB": {"L*": 75, "a*": 3, "b*": -2, "C*": 4}, "sunlight_absorbed_by_an_opaque_piece_percent": 49, "daylight_through_a_10_nm_film_percent": 25, "width_of_hyperbolic_range_eV": 0.01, "absorption_of_a_small_sphere_in_water_um2_per_um3": {"400 to 700 nm": 12, "700 to 1350 nm": 5.5}, "mean_interband_ε2_from_800_to_2500_nm": 28}, "structure": {"cell": {"a": 6.637, "c": 4.042}, "sites": [["Sc", "3f", 0.4187, 0, 0], ["Pd", "1a", 0, 0, 0], ["Zn", "3g", 0.7574, 0, 0.5], ["Ge", "2d", "1/3", "2/3", 0.5]], "relaxed_in": "r²SCAN", "starting_structure": "a guess, made by putting other elements into another crystal's structure, and relaxing or resizing it with learned potentials"}, "ground_state": {"method": "r²SCAN", "program": "dft", "energy_above_hull_meV_per_atom": 0, "magnetic_order": "none"}, "notes_on_the_results": {"notes": ["The free electrons' plasma energy is 2.93 eV (2.5 across c and 3.6 along c). The plasmon is given for light polarised along c, where the crystal conducts best. That polarisation's ε₁ first rises through zero at 0.69 eV, but with an ε₂ of 27 that is too damped to count as a plasmon. The lowest zero that is sharp, or has little loss, is the plasmon at 14.80 eV.", "Up to 8 eV, the mean ε₂ of the transitions between bands has a local peak of 43 at 0.7 eV. For light polarised along c, the ε₂ of the transitions between bands is already over 1 at 0.3 eV, the lowest energy that is looked at, so no onset is given. A clear window, in which it stays under 1 just above the plasmon, is looked for only where the plasmon lies under 5 eV.", "At 633 nm, depending on the polarisation, it reflects 50% across c and 47% along c, a contrast of 3 points.", "The absorption of a small sphere of it in water has no strong, clear peak between 0.5 and 5 eV, but rises to 58 μm² per μm³ by 5 eV. The sphere's plasmon needs ε₁ near −3.5 and a small ε₂.", "From 2.73 eV to 3.24 eV, ε₁ is negative for one polarisation and positive for another, and that is the widest of several such stretches. But to count as hyperbolic it has to be larger in size than ε₂ in both, and no such range is 0.05 eV wide. Within that stretch it comes nearest at 2.96 eV, where ε is −1.7 + 16i across c and 8.5 + 22i along c."]}, "run_times": {"this_property": ["r²SCAN single point with independent-particle optics (9 atoms, 539 k-points, 124 bands, k·p interpolation between the k-points): 84 s on 4 vCPUs (Intel Xeon)."]}}